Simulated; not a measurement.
{"formula": "Li2Cu5Si4O14", "space_group": "P-1", "property": "electric field gradients and quadrupole couplings", "method": {"name": "r²SCAN+U (U = 3 eV on Cu)", "program": "dft", "known_error": "In our tests on 74 crystals, none a known magnet or with a U, 83 quadrupole couplings lay typically 10% from the measured ones, but small ones can be far off, and in four salts with nearly degenerate d orbitals Fe's Mössbauer splittings were mostly 1.6 to 3 times too large."}, "notes": ["The gradients are for atoms at rest. Vzz is the tensor's principal value of largest size. A coupling is the size of eQVzz/h, for the isotope's tabulated quadrupole moment Q (Stone, IAEA, INDC(NDS)-0833, 2021). A site's number counts its element's sites in the structure's order.", "The gradients are those of the magnetic state, whose order, uneven filling of the orbitals or slight distortion can give a site a gradient or an asymmetry that the structure's symmetry forbids. Where it makes a site's atoms differ, the largest is given. An NQR line leaves out the hyperfine field of that order, which would split it.", "The remaining notes are on the crystal's structure and ground state.", "In our tests on ten oxides and oxychlorides of divalent Cu, the gap in r²SCAN with a U missed measured ones by 0.4 eV on average, and was from 1.0 too narrow to 0.4 too wide.", "r²SCAN+U can choose the wrong magnetic order, or give one to a crystal that really has none."], "caution": "Some of these results are doubtful; see the notes after them.", "values": {"sites": {"Li": {"Vzz_1e21_V_per_m2": -0.087, "asymmetry": 0.52, "isotope": "7Li", "quadrupole_coupling_size_MHz": 0.084, "highest_NQR_line_MHz": 0.044}, "Cu1": {"Vzz_1e21_V_per_m2": -10.8, "asymmetry": 0.25, "Vzz_axis": "at 88° to its shortest bond (to O)", "isotope": "63Cu", "quadrupole_coupling_size_MHz": 57.5, "highest_NQR_line_MHz": 29.1}, "Cu2": {"Vzz_1e21_V_per_m2": -13.0, "asymmetry": 0.15, "Vzz_axis": "at 84° to its shortest bond (to O)", "isotope": "63Cu", "quadrupole_coupling_size_MHz": 69.4, "highest_NQR_line_MHz": 34.8}, "Cu3": {"Vzz_1e21_V_per_m2": -15.1, "asymmetry": 0.13, "Vzz_axis": "at 89° to its shortest bond (to O)", "isotope": "63Cu", "quadrupole_coupling_size_MHz": 80.4, "highest_NQR_line_MHz": 40.3}, "Si1": {"Vzz_1e21_V_per_m2": -3.3, "asymmetry": 0.71}, "Si2": {"Vzz_1e21_V_per_m2": 1.27, "asymmetry": 0.59}, "O1": {"Vzz_1e21_V_per_m2": -5.79, "asymmetry": 0.42, "isotope": "17O", "quadrupole_coupling_size_MHz": 3.59, "highest_NQR_line_MHz": 1.04}, "O2": {"Vzz_1e21_V_per_m2": 6.41, "asymmetry": 0.94, "isotope": "17O", "quadrupole_coupling_size_MHz": 3.97, "highest_NQR_line_MHz": 1.06}, "O3": {"Vzz_1e21_V_per_m2": -5.52, "asymmetry": 0.57, "isotope": "17O", "quadrupole_coupling_size_MHz": 3.42, "highest_NQR_line_MHz": 0.971}, "O4": {"Vzz_1e21_V_per_m2": -5.87, "asymmetry": 0.85, "isotope": "17O", "quadrupole_coupling_size_MHz": 3.63, "highest_NQR_line_MHz": 0.984}, "O5": {"Vzz_1e21_V_per_m2": -6.83, "asymmetry": 0.3, "isotope": "17O", "quadrupole_coupling_size_MHz": 4.23, "highest_NQR_line_MHz": 1.25}, "O6": {"Vzz_1e21_V_per_m2": -5.34, "asymmetry": 0.46, "isotope": "17O", "quadrupole_coupling_size_MHz": 3.31, "highest_NQR_line_MHz": 0.955}, "O7": {"Vzz_1e21_V_per_m2": 7.23, "asymmetry": 0.64, "isotope": "17O", "quadrupole_coupling_size_MHz": 4.48, "highest_NQR_line_MHz": 1.26}}}, "structure": {"cell": {"a": 5.442, "b": 7.402, "c": 7.756, "alpha": 114.7, "beta": 90.5, "gamma": 105.95}, "sites": [["Li", "2i", 0.234, 0.1094, 0.4495], ["Cu", "1a", 0, 0, 0], ["Cu", "2i", 0.0804, 0.3876, 0.8153], ["Cu", "2i", 0.3371, 0.4222, 0.2885], ["Si", "2i", 0.2012, 0.7853, 0.5987], ["Si", "2i", 0.4975, 0.2269, 0.8595], ["O", "2i", 0.031, 0.1852, 0.2668], ["O", "2i", 0.1072, 0.8239, 0.4215], ["O", "2i", 0.2075, 0.6516, 0.038], ["O", "2i", 0.2911, 0.5822, 0.5483], ["O", "2i", 0.3028, 0.2276, 0.0177], ["O", "2i", 0.4106, 0.3351, 0.732], ["O", "2i", 0.4662, 0.9821, 0.7184]], "relaxed_in": "r²SCAN+U (U = 3 eV on Cu)", "starting_structure": "a measured one from the Crystallography Open Database"}, "ground_state": {"method": "r²SCAN+U", "program": "dft", "energy_above_hull_meV_per_atom": 22, "magnetic_order": "antiferromagnetic"}, "notes_on_the_results": {"notes": ["By Löwdin's projections, Cu1's d orbitals hold 9.25 electrons, and dxy + dx²−y² − (dxz + dyz)/2 − dz² is −0.66, with z along the axis of Vzz; Cu2's d orbitals hold 9.25 electrons, and dxy + dx²−y² − (dxz + dyz)/2 − dz² is −0.67, with z along the axis of Vzz; Cu3's d orbitals hold 9.24 electrons, and dxy + dx²−y² − (dxz + dyz)/2 − dz² is −0.67, with z along the axis of Vzz. These counts move charge from anions to cations, so they compare only between sites with like neighbours, and to about 0.03 electron. A positive imbalance makes Vzz more positive, but uneven p orbitals, which aren't counted, often outweigh it.", "Where the asymmetry is near 1, Vzz's sign and axis say little.", "The remaining notes are on the crystal's structure and ground state.", "The electrons with a U may settle in several states, and this is the lowest that a search found in this cell."]}, "run_times": {"this_property": ["r²SCAN+U single point with electric field gradients (50 atoms, 80 k-points, spin-polarised): 82 s on 16 vCPUs (AMD EPYC).", "r²SCAN+U single point (50 atoms, 80 k-points, spin-polarised): 1.8 min on 16 vCPUs (AMD EPYC).", "Together these used 51 vCPU-minutes."]}}